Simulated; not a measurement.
{"film": "amorphous In–Ga–Zn oxide (In:Ga:Zn = 2:3:1)", "defect": "one H in an oxygen vacancy", "method": "Plane-wave PAW DFT in VASP 6.6.1, with the potentials In_d, Ga_d_GW, Zn, O and H, at 450 eV, in a periodic amorphous cell of about 72 metal atoms, made self-consistent at the one k-point (¼, ¼, ¼). Each run begins with a rough one in PBEsol, which in a charged cell gives a BRMIX warning, as it starts from neutral atoms. Every run is a single point at a structure that r²SCAN relaxed in our DFT code, in a cell that a learned potential had quenched. A defect's structure is a minimum from a search about one site. It needn't be the lowest there, nor its charge the stable one. The cell has one defect for about 100 O, and a uniform background cancels any charge. Its O are matched to the perfect film's by the least movement, which also names any vacant site, and a distance from the defect is from the nearest of that site and its H. r²SCAN and LAK are meta-GGAs, and HSE06 is a screened hybrid. A quadrupole coupling, as NMR sees it, is C_Q = eQV_zz/h, where V_zz is the largest principal value in size of the electric field gradient at the nucleus, with the atoms at rest and no spin. η is that tensor's asymmetry, from 0 to 1, and near 1 the sign of C_Q means little. Q is 2.85783 for ²H, −25.58 for ¹⁷O, 772 for ¹¹⁵In, 107 for ⁷¹Ga and 122 for ⁶⁷Zn, in mb (Pyykkö, Mol. Phys. 116, 1328, 2018), the last good to 8%. The cores are frozen, so their polarisation is left out. The atoms described are any H, any hydroxyl's O, the nearest metal to any H on metal and, where electrons are trapped, the nearby metal or pair of metals whose spheres gain most s electrons in r²SCAN. Beside an H, those must also match the metals that hold the electrons in our DFT code. If that leaves no O or no metal, the most changed one is added, which is that within 4 Å whose 1s level the defect moves most, up or down. In, Ga and Zn count as bonded to O within 2.65, 2.35 and 2.5 Å, and to H within 2.45, 2.2 and 2.25, and H to O within 1.3.", "film's_making": "The film is modelled by 8 cubic, periodic and stoichiometric cells of 174 atoms, with no surface and no hydrogen of their own. A learned potential cooled each from a melt, at 10 K/ps from 1,900 to 700 K, at no pressure. r²SCAN relaxed the cells to zero pressure, though a cube keeps a shear stress of about 1 GPa, and aged them: it put a vacancy (neutral, and +2) or a proton at each O, or a hydride beside each metal atom, relaxed, undid that and relaxed again, and kept any form that was over 0.04 eV lower with no O–O or metal–metal bond. A wider search can still find lower ones. A sputtered or ALD film isn't made so, and its structure may differ.", "known_errors": "Against PySCF's r²SCAN with all electrons in 11 small molecules, the gradients at In, Ga and Zn were on average 10 to 12% too small with the usual potentials, and 2 to 4% with semicore ones, which free the next s and p shells. With either they were about 4% too small at O, and 3% too large at H. In four cells of amorphous InGaZnO₄, semicore potentials raised In's by 10%, Ga's by 9% and Zn's by 4%. No value here is corrected for that. In five defects' cells with the usual potentials, a cutoff of 600 eV or four k-points moved an element's in r²SCAN by under 1% on average. No larger cell was tried, and no second code has repeated a film.", "lab_check": "Against seven measured couplings of Zn, Ga and O in crystalline oxides and hydroxides, r²SCAN's median miss was 20%, which misses our bar of 15%, LAK's 20% and HSE06's 18%. r²SCAN's were 20 to 26% too small at three Ga, 43% at the one Zn, and up to 17% too large at three O. With semicore potentials, which we tried afterwards, its median miss was 18%. We found none at In or H, or in a film.", "series": "Quadrupole couplings: single H atoms in oxygen vacancies in amorphous In–Ga–Zn oxide (In:Ga:Zn = 2:3:1)", "cell": {"name": "cell 4, site 146", "atoms_with_no_defect": "In24 Ga36 Zn12 O102", "side_Å": 13.04, "film's_density_g/cm³": 5.81}, "charge": "+1", "hydrogen_is": "H on metal", "metals_about_the_vacant_site_in_the_perfect_film": "In2Ga2", "atoms_within_4_Å_of_the_defect_or_described_below,_by_their_numbers_in_this_cell,_xyz_in_Å": "the vacant site: -0.11 -0.06 0.31; H 173: 0.00 0.00 0.00; Ga 59: 1.50 -0.01 -0.61; Ga 47: -2.04 0.53 -0.48; In 17: -0.06 1.49 2.10; In 23: -0.95 -2.17 1.21; O 124: -2.00 1.16 1.45; O 112: 2.32 -0.13 1.04; O 103: -1.46 -0.34 -2.13; O 87: -2.46 -1.30 0.06; O 78: -1.38 2.22 -1.03; O 144: 1.89 -1.60 -1.48; O 142: 2.30 1.61 -1.09; O 134: 0.29 -0.01 3.49; O 91: 0.81 -2.87 1.94; Zn 65: 2.35 -1.66 2.15; O 160: 0.79 3.14 1.29; O 102: -2.12 -1.59 2.80; O 76: -0.51 -3.13 -2.14; Ga 56: 2.27 3.14 0.12; Ga 33: -1.38 0.82 -3.53; In 10: -2.54 -2.21 -2.14; Ga 32: 1.02 -2.44 -3.00", "nuclei": [{"nucleus": "²H of atom 173", "is": "an H on metal", "neighbours_(and_how_many_O_each_metal_has)": "Ga at 1.62 Å (3 O), Ga at 2.16 Å (5 O); nearest O at 2.55 and 2.60 Å", "C_Q_MHz": {"r²SCAN": 0.069, "LAK": 0.072, "HSE06": 0.07}, "η": {"r²SCAN": 0.03, "LAK": 0.03, "HSE06": 0.03}}, {"nucleus": "¹⁷O of atom 87", "is": "the most changed O within 4 Å", "neighbours_(and_how_many_O_each_metal_has)": "Ga at 1.95 Å (5 O), In at 2.09 Å (4 O), In at 2.32 Å (5 O), In at 2.39 Å (6 O)", "from_the_defect_Å": 2.66, "in_the_perfect_film": "Ga at 1.98 Å (6 O), In at 2.15 Å (5 O), In at 2.23 Å (5 O), In at 2.29 Å (6 O)", "moved_from_there_Å": 0.13, "in_the_perfect_film_in_r²SCAN": {"C_Q_MHz": -0.77, "η": 0.77}, "C_Q_MHz": {"r²SCAN": -1.69, "LAK": -1.61, "HSE06": -1.73}, "η": {"r²SCAN": 0.68, "LAK": 0.72, "HSE06": 0.64}}, {"nucleus": "⁷¹Ga of atom 59", "is": "the nearest metal to an H on metal", "neighbours": "O at 1.85, 1.86 and 1.87 Å; H at 1.62 Å; nearest metal Ga at 3.05 Å", "from_the_defect_Å": 1.62, "in_the_perfect_film": "O at 1.84, 1.86, 1.86 and 1.87 Å; nearest metal Ga at 3.02 Å", "moved_from_there_Å": 0.05, "in_the_perfect_film_in_r²SCAN": {"C_Q_MHz": 7.9, "η": 0.39}, "C_Q_MHz": {"r²SCAN": 8.4, "LAK": 8.5, "HSE06": 8.6}, "η": {"r²SCAN": 0.41, "LAK": 0.4, "HSE06": 0.44}}], "other_atoms_within_4_Å": {"columns": "the atom (and its neighbours), its distance from the defect in Å, C_Q in MHz in the perfect film in r²SCAN, the same here in r²SCAN, LAK and HSE06, and η here in r²SCAN", "rows": ["Ga 47 (5 O and 1 H, was 6 O) 2.16 -11.2 16.6 16.9 17.1 0.70", "In 17 (4 O, was 5 O) 2.37 250 417 412 440 0.58", "In 23 (4 O, was 5 O) 2.44 -187 405 399 424 0.53", "O 124 (In2Ga) 2.52 4.26 5.31 4.97 5.53 0.31", "O 112 (InGaZn) 2.54 3.77 2.76 2.56 2.94 0.73", "O 103 (InGa2) 2.60 4.17 4.19 3.93 4.38 0.52", "O 78 (Ga3) 2.81 4.17 4.51 4.30 4.65 0.91", "O 144 (Ga3) 2.89 6.28 6.35 5.95 6.56 0.20", "O 142 (Ga3) 3.01 5.65 5.27 4.95 5.50 0.51", "O 134 (In2Ga) 3.21 3.37 3.57 3.42 3.67 0.48", "O 91 (InGaZn, was InGa2Zn) 3.37 -2.81 -3.84 -3.68 -4.00 0.86", "Zn 65 (4 O) 3.47 28.7 26.2 26.5 26.9 0.86", "O 160 (In2Ga) 3.47 6.24 6.27 5.92 6.50 0.38", "O 102 (In2Ga) 3.55 4.51 4.55 4.21 4.75 0.31", "O 76 (InGa2) 3.83 5.73 5.87 5.49 6.11 0.45", "Ga 56 (5 O) 3.88 19.7 19.9 19.9 20.4 0.30", "Ga 33 (4 O) 3.88 15.4 14.9 15.0 15.4 0.82", "In 10 (6 O) 3.99 -116 129 127 137 0.98", "Ga 32 (4 O) 4.00 16.1 16.9 17.0 17.5 0.71"]}, "run_times": ["r²SCAN ground state, with core levels and field gradients, in VASP, 2 runs (174 atoms): 665 to 946 s each on 16 vCPUs (AMD EPYC, Intel Xeon).", "LAK ground state, with core levels and field gradients, in VASP (174 atoms): 831 s on 16 vCPUs (AMD EPYC).", "HSE06 ground state, with core levels and field gradients, in VASP (174 atoms): 2,353 s on 16 vCPUs (Intel Xeon)."]}